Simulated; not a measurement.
{"formula": "ZnInAlO4", "space_group": "Cmcm", "property": "Bader charges", "method": {"name": "r²SCAN, with Bader's analysis of the density", "program": "our DFT code", "known_error": "In our tests on over 100 crystals, our DFT code's and VASP's mean charges of an element differed by 0.01 e in the median, and by about 0.3 e at most, in perchlorates, where our DFT code's match a calculation with all the electrons."}, "notes": ["A Bader charge is not an oxidation state: in a salt it's usually smaller, and in an alloy it also counts how the atoms share the space.", "Our own script averages the atoms' charges, and gives any maximum of the density on a bond between two like atoms of a non-metal or metalloid to those atoms.", "The remaining notes are on the crystal's structure and ground state.", "The gap of an oxide of Zn, Cd, In or tetravalent Sn in r²SCAN is often half the real one."], "structure": {"cell": {"a": 5.771, "b": 8.797, "c": 6.348}, "sites": [["Zn", "4c", 0, 0.3353, 0.25], ["In", "4a", 0, 0, 0], ["Al", "4c", 0, 0.6494, 0.25], ["O", "8f", 0, 0.2409, 0.5213], ["O", "8g", 0.2355, 0.5143, 0.25]], "relaxed_in": "r²SCAN", "starting_structure": "a calculated one from the Alexandria database"}, "values": {"mean_charges_e": {"Zn": 1.3, "In": 2.0, "Al": 2.55, "O": -1.46}, "mean_basin_volumes_Å3": {"Zn": 10.5, "In": 11.3, "Al": 3.6, "O": 13.8}}, "ground_state": {"method": "r²SCAN", "program": "our DFT code", "energy_above_hull_meV_per_atom": 92, "magnetic_order": "none"}, "run_times": {"this_property": ["Our DFT code, r²SCAN single point with Bader charges (14 atoms, 240 k-points): 17 s on 4 vCPUs (AMD EPYC)."]}}